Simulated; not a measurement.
{"formula": "TlPaCl6", "space_group": "R-3", "property": "relaxed structure and formation energy", "method": {"name": "r²SCAN+rVV10", "program": "dft", "known_error": "On compounds of Pa to Cm in our tests, with or without rVV10, it missed over 50 measured formation enthalpies by 0.07 to 0.08 eV per atom and 147 volumes by 2.2% on average. Its competing phases and elements may have used any of our builds. Put on one zero, their energies agreed within 0.13 meV per atom in nine of ten, but about one magnetic run in fifty ended in another state."}, "notes": ["The values with spin–orbit coupling rest on a further run, with no atom moved. All the others leave it out. With Pa to Cm we haven't tested the coupling's effect on the formation energy against measurement, and it can differ much between functionals and between programs.", "The hull is built from a list of measured and predicted phases of these elements, in the same method. Most of those were relaxed by a learned potential and then loosely by DFT, which in a few left the potential's cell as it was.", "In our tests the cohesive energies of Th to Cm missed by up to 1 eV per atom.", "Without spin–orbit coupling, which lowers free atoms of Tl, Pb, Bi and Po, the cohesive energy is too high.", "The formation energy is relative to hcp Tl, tetragonal Pa and Cl₂ molecules.", "Our list of phases has no other structure of this formula, so none was compared.", "Few compounds of Pa have been made, so a missing competing phase is likelier than usual.", "Protactinium has no stable isotope, so this crystal is radioactive.", "Where empty 5f levels set the gap, that in r²SCAN+rVV10 can be far narrower than a hybrid functional's, and we haven't tested it against measurement.", "With spin–orbit coupling a gap in r²SCAN+rVV10 is usually too narrow, so it needn't be nearer the real one than the gap without."], "structure": {"cell": {"a": 6.809, "c": 18.932}, "sites": [["Tl", "3a", 0, 0, 0], ["Pa", "3b", 0, 0, 0.5], ["Cl", "18f", 0.0001, 0.395, 0.0894]], "relaxed_in": "r²SCAN+rVV10", "before_relaxation": {"source": "a calculated one from the Open Quantum Materials Database", "space_group": "R-3", "cell": {"a": 7.085, "c": 19.609}, "sites": [["Tl", "3a", 0, 0, 0], ["Pa", "3b", 0, 0, 0.5], ["Cl", "18f", 0.0231, 0.3891, 0.0914]]}}, "values": {"formation_energy_eV_per_atom": -1.959, "energy_above_hull_meV_per_atom": 0, "cohesive_energy_eV_per_atom": 4.09, "band_gap_eV": 2.48, "gap_is_direct": true, "least_direct_gap_eV": 2.48, "density_g_per_cm3": 4.25, "volume_Å3_per_atom": 31.67, "magnetic_order": "none", "formation_energy_with_spin_orbit_eV_per_atom": -1.945, "band_gap_with_spin_orbit_eV": 2.32, "least_direct_gap_with_spin_orbit_eV": 2.32, "dimensions_of_bonding": 3, "is_polar": false, "nearest_neighbours_Å": {"Pa–Cl": 2.55, "Tl–Cl": 3.18}, "neighbours": {"Tl": "6 Cl at 3.18 Å [TlCl₆ octahedron, angles 86 to 94°]", "Pa": "6 Cl at 2.55 Å [PaCl₆ octahedron]", "Cl": "1 Pa at 2.55 Å and 1 Tl at 3.18 Å"}, "lowest_mixture_of_other_formulas": [{"formula": "PaCl5", "space_group": "C2/c", "share_of_atoms": 0.75, "formation_energy_eV_per_atom": -2.158, "structure_is_from": "the Materials Project"}, {"formula": "TlCl", "space_group": "Pm-3m", "share_of_atoms": 0.25, "formation_energy_eV_per_atom": -1.214, "structure_is_from": "the Materials Project"}], "energy_above_that_mixture_meV_per_atom": -36}, "notes_on_the_results": {"notes": ["DFT reaches this structure both by itself and after a learned potential has taken the relaxation's first steps. No distortion of lower symmetry was looked for, except any that an order of spins or orbitals brings, so the crystal may be unstable against one.", "Through its 6 Cl, Tl shares corners with 6 Pa. Through its 6 Cl, Pa shares corners with 6 Tl.", "No moments survive from a start with parallel spins.", "The band gap is direct, at Γ."]}, "run_times": {"relaxation_and_ground_state": ["The learned potential PET-MAD, first guess at the structure, which DFT may not use (8 atoms): 14 s on 4 vCPUs (AMD EPYC).", "r²SCAN+rVV10 single point, 3 runs (8 atoms): from 6 s (3×3×3 k-mesh) to 11 s (50 k-points, spin-polarised) on 4 vCPUs, summing to 28 s.", "r²SCAN+rVV10 relaxation, 2 runs (8 atoms): 9 s (25 k-points, 5 steps) and 10 s (50 k-points, 6 steps) on 4 vCPUs (Intel Xeon).", "r²SCAN+rVV10 relaxation (8 atoms, 196 k-points, 2 steps): 7 s on 16 vCPUs (Intel Xeon).", "r²SCAN+rVV10 single point with band energies, 2 runs (8 atoms, 50 k-points): 7 s (bands at 10 k-points) and 8 s (bands at 40 k-points) on 4 vCPUs (AMD EPYC).", "r²SCAN+rVV10+SOC single point with band energies, 2 runs (8 atoms, 3×3×3 k-mesh): 5 s (with a search for the band edges over many further k-points) and 6 s (bands at 7 k-points) on 16 vCPUs (AMD EPYC).", "Together these used 9.9 vCPU-minutes."]}}